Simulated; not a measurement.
{"formula": "RbSr(BH4)3", "space_group": "Pna2_1", "property": "band gap under pressure", "method": {"name": "r²SCAN, from cells of slightly less and more volume with the shape and atoms relaxed, at 0 K", "program": "dft", "known_error": "In our tests of r²SCAN on nine mostly stiff crystals without moments, the gap's dE/d ln V was on average 1.0 eV from the measured one and its dE/dP 7 meV per GPa, though a soft crystal's error per GPa can be many times that."}, "notes": ["The remaining notes are on the crystal's structure and ground state.", "The gap in r²SCAN is typically 20 to 30% too narrow, by our tests."], "caution": "Some of these results are doubtful; see the notes after them.", "structure": {"cell": {"a": 8.123, "b": 8.008, "c": 11.738}, "sites": [["Rb", "4a", 0.027, -0.0032, -0.052], ["Sr", "4a", 0.022, 0.4949, 0.2047], ["B", "4a", 0.0325, 0.5661, 0.4587], ["B", "4a", 0.1644, 0.1765, 0.6714], ["B", "4a", 0.3083, 0.6892, 0.7482], ["H", "4a", 0.062, 0.3468, 1.0139], ["H", "4a", 0.0211, 0.1989, 0.6452], ["H", "4a", 0.1359, 0.5023, 0.5204], ["H", "4a", 0.1035, 0.654, 0.3892], ["H", "4a", -0.0467, 0.4549, 0.4141], ["H", "4a", 0.0478, 0.1782, 0.2191], ["H", "4a", 0.2949, 0.791, 0.8256], ["H", "4a", 0.226, 0.7346, 0.6668], ["H", "4a", 0.2193, 0.2935, 0.726], ["H", "4a", 0.2524, 0.6582, 0.0852], ["H", "4a", 0.1702, 0.0503, 0.7293], ["H", "4a", 0.2336, 0.053, 0.2827]], "relaxed_in": "r²SCAN", "starting_structure": "a calculated one from the Materials Project"}, "values": {"gap_slope_with_pressure_meV_per_GPa": null, "gap_slope_with_log_volume_eV": null, "least_direct_gap_slope_with_log_volume_eV": null, "hydrostatic_bulk_modulus_GPa": null}, "ground_state": {"method": "r²SCAN", "program": "dft", "energy_above_hull_meV_per_atom": 0, "band_gap_eV": 6.35, "magnetic_order": "none"}, "notes_on_the_results": {"notes": ["Under pressure the cell's shape doesn't follow smoothly, so the numbers that follow may be far off, and don't count as results. With 2% less and more volume (steps of 0.02 in ln V), and the shape and atoms relaxed, the pressure changes by +0.92 and −0.43 GPa, which is a bulk modulus of 33.7 GPa. Each 1% of volume changes a by 1.43%, b by −0.53% and c by 0.10%. The r²SCAN gap changes by −111 meV when squeezed and by +275 meV when stretched. Those make no single slope. The squeezed side alone gives a dE/d ln V of 5.54 eV and the stretched side 13.73, and neither counts as a result. The least direct gap changes by −111 meV when squeezed and by +275 meV when stretched. Those make no single slope. The squeezed side alone gives a dE/d ln V of 5.54 eV and the stretched side 13.73, and neither counts as a result.", "A small strain leads to a lower energy, so the structure may be unstable, and these results are for it with its symmetry kept.", "The remaining notes are on the crystal's structure and ground state.", "The crystal's relaxation moved far from the starting structure."]}, "run_times": {"this_property": ["r²SCAN relaxation in a fixed cell, 8 runs (68 atoms, 72 k-points): from 57 s (4 steps) to 2.3 min (12 steps) on 16 vCPUs (AMD EPYC), summing to 12 min.", "r²SCAN single point with band energies, 3 runs (68 atoms, 18 k-points, bands at 19 k-points): 19 to 26 s each on 16 vCPUs (AMD EPYC), summing to 66 s.", "Together these used 3.5 vCPU-hours."]}}